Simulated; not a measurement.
{"series": "The Σ85 (11 7 0)[001] symmetric tilt boundary in bcc crystals", "what_changes": "the crystal", "about": "These values are gathered from the members' own records, and the series may have further members that aren't given here. A pair of members is compared in the methods that have both. The methods disagree on it if two put it in opposite orders, each by more than any stated margin, and it's otherwise too close to tell if one is within that margin. Signs are counted likewise. A percentage is null where the mean size is within the margin. Agreement between methods doesn't show that they're right.", "quantities": [{"quantity": "the boundary's energy, in J/m²", "methods_and_checks": ["DFT at 0 K in the DFT code, on the lowest form that a search with potentials found, but for any that was set aside. r²SCAN relaxed it, and PBEsol and RPBE are single points, scaled to their own bulk volumes. The parted faces keep the boundary's repeat, with no larger reconstruction, and may keep part of the boundary. This sort missed its lab check, of clean boundaries in metals. The median of three of our higher-energy boundaries stood for a polycrystal. The energies were measured hot, and ours are at 0 K. Works of separation are unchecked."], "members": [{"member": "Mo", "r²SCAN": 2.021, "PBEsol": 1.965, "RPBE": 1.813}, {"member": "W", "r²SCAN": 2.711, "PBEsol": 2.588, "RPBE": 2.422}], "agreement": {"margin": 0.02, "all methods": {"on_each_member's_sign": {"agree": 2, "disagree": 0}, "on_each_pair's_order": {"agree": 1, "disagree": 0}}, "PBEsol against r²SCAN": {"on_each_member's_sign": {"agree": 2, "disagree": 0}, "on_each_pair's_order": {"agree": 1, "disagree": 0}, "mean_difference": -0.0895, "mean_absolute_difference_as_percent_of_the_mean_size": 3.8, "mean_absolute_difference_in_changes_between_members_as_percent_of_their_mean_size": 9.7}, "RPBE against r²SCAN": {"on_each_member's_sign": {"agree": 2, "disagree": 0}, "on_each_pair's_order": {"agree": 1, "disagree": 0}, "mean_difference": -0.248, "mean_absolute_difference_as_percent_of_the_mean_size": 10.5, "mean_absolute_difference_in_changes_between_members_as_percent_of_their_mean_size": 11.7}}}, {"quantity": "the work of separation, in J/m²", "methods_and_checks": ["DFT at 0 K in the DFT code, on the lowest form that a search with potentials found, but for any that was set aside. r²SCAN relaxed it, and PBEsol and RPBE are single points, scaled to their own bulk volumes. The parted faces keep the boundary's repeat, with no larger reconstruction, and may keep part of the boundary. This sort missed its lab check, of clean boundaries in metals. The median of three of our higher-energy boundaries stood for a polycrystal. The energies were measured hot, and ours are at 0 K. Works of separation are unchecked."], "members": [{"member": "Mo", "r²SCAN": 4.54, "PBEsol": 4.82, "RPBE": 3.91}, {"member": "W", "r²SCAN": 5.09, "PBEsol": 5.28, "RPBE": 4.42}], "agreement": {"margin": 0.04, "all methods": {"on_each_member's_sign": {"agree": 2, "disagree": 0}, "on_each_pair's_order": {"agree": 1, "disagree": 0}}, "PBEsol against r²SCAN": {"on_each_member's_sign": {"agree": 2, "disagree": 0}, "on_each_pair's_order": {"agree": 1, "disagree": 0}, "mean_difference": 0.235, "mean_absolute_difference_as_percent_of_the_mean_size": 4.9, "mean_absolute_difference_in_changes_between_members_as_percent_of_their_mean_size": 16.4}, "RPBE against r²SCAN": {"on_each_member's_sign": {"agree": 2, "disagree": 0}, "on_each_pair's_order": {"agree": 1, "disagree": 0}, "mean_difference": -0.65, "mean_absolute_difference_as_percent_of_the_mean_size": 13.5, "mean_absolute_difference_in_changes_between_members_as_percent_of_their_mean_size": 7.3}}}, {"quantity": "the excess volume, in Å³/Å²", "methods_and_checks": ["DFT at 0 K in the DFT code, on the lowest form that a search with potentials found, but for any that was set aside. r²SCAN relaxed it, and PBEsol and RPBE are single points, scaled to their own bulk volumes. The parted faces keep the boundary's repeat, with no larger reconstruction, and may keep part of the boundary. This sort missed its lab check, of clean boundaries in metals. The median of three of our higher-energy boundaries stood for a polycrystal. The energies were measured hot, and ours are at 0 K. Works of separation are unchecked."], "members": [{"member": "Mo", "r²SCAN": 0.21}, {"member": "W", "r²SCAN": 0.27}]}]}